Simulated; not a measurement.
{"formula": "Zr3WMn8", "space_group": "P1", "property": "electric field gradients and quadrupole couplings", "method": {"name": "r²SCAN", "program": "dft", "known_error": "In our tests on 74 crystals, none a known magnet or with a U, 83 quadrupole couplings lay typically 10% from the measured ones, but small ones can be far off, and in four salts with nearly degenerate d orbitals Fe's Mössbauer splittings were mostly 1.6 to 3 times too large."}, "notes": ["The gradients are for atoms at rest. Vzz is the tensor's principal value of largest size. A coupling is the size of eQVzz/h, for the isotope's tabulated quadrupole moment Q (Stone, IAEA, INDC(NDS)-0833, 2021). A site's number counts its element's sites in the structure's order.", "Spin–orbit coupling is left out, which can move the gradients at and beside W. In our tests it moved some heavy elements' by next to nothing, and Bi's in Bi₂Se₃ by over half.", "We haven't compared a gradient at W with measurement, so the known error doesn't cover it.", "The gradients are those of the magnetic state, whose order, uneven filling of the orbitals or slight distortion can give a site a gradient or an asymmetry that the structure's symmetry forbids. Where it makes a site's atoms differ, the largest is given. An NQR line leaves out the hyperfine field of that order, which would split it.", "The remaining notes are on the crystal's structure and ground state.", "A non-collinear magnetic order, of which none was calculated, may be lower.", "r²SCAN can give a metal moments that are too large, or that the real one lacks, and can choose the wrong order.", "r²SCAN's large moments on Mn made several metals' volumes over 5% too large in our tests."], "caution": "Some of these results are doubtful; see the notes after them.", "values": {"sites": {"Zr1": {"Vzz_1e21_V_per_m2": -2.85, "asymmetry": 0.95, "isotope": "91Zr", "quadrupole_coupling_size_MHz": 12.1, "highest_NQR_line_MHz": 3.23}, "Zr2": {"Vzz_1e21_V_per_m2": -3.2, "asymmetry": 0.87, "isotope": "91Zr", "quadrupole_coupling_size_MHz": 13.6, "highest_NQR_line_MHz": 3.68}, "Zr3": {"Vzz_1e21_V_per_m2": 3.75, "asymmetry": 0.17, "isotope": "91Zr", "quadrupole_coupling_size_MHz": 16.0, "highest_NQR_line_MHz": 4.76}, "W": {"Vzz_1e21_V_per_m2": 7.21, "asymmetry": 0.19}, "Mn1": {"Vzz_1e21_V_per_m2": -1.2, "asymmetry": 0.73, "Vzz_axis": "towards a neighbouring Mn", "isotope": "55Mn", "quadrupole_coupling_size_MHz": 9.59, "highest_NQR_line_MHz": 2.65}, "Mn2": {"Vzz_1e21_V_per_m2": 1.38, "asymmetry": 0.32, "Vzz_axis": "at 85° to its shortest bond (to Mn)", "isotope": "55Mn", "quadrupole_coupling_size_MHz": 11.0, "highest_NQR_line_MHz": 3.24}, "Mn3": {"Vzz_1e21_V_per_m2": 1.1, "asymmetry": 0.53, "Vzz_axis": "at 89° to its shortest bond (to Mn)", "isotope": "55Mn", "quadrupole_coupling_size_MHz": 8.78, "highest_NQR_line_MHz": 2.51}, "Mn4": {"Vzz_1e21_V_per_m2": 1.45, "asymmetry": 0.61, "Vzz_axis": "at 31° to its shortest bond (to Mn)", "isotope": "55Mn", "quadrupole_coupling_size_MHz": 11.6, "highest_NQR_line_MHz": 3.26}, "Mn5": {"Vzz_1e21_V_per_m2": -0.83, "asymmetry": 0.5, "Vzz_axis": "at 17° to its shortest bond (to Mn)", "isotope": "55Mn", "quadrupole_coupling_size_MHz": 6.6, "highest_NQR_line_MHz": 1.9}, "Mn6": {"Vzz_1e21_V_per_m2": 0.85, "asymmetry": 0.92, "Vzz_axis": "at 74° to its shortest bond (to Mn)", "isotope": "55Mn", "quadrupole_coupling_size_MHz": 6.82, "highest_NQR_line_MHz": 1.83}, "Mn7": {"Vzz_1e21_V_per_m2": -1.0, "asymmetry": 0.9, "Vzz_axis": "at 40° to its shortest bond (to Mn)", "isotope": "55Mn", "quadrupole_coupling_size_MHz": 7.99, "highest_NQR_line_MHz": 2.15}, "Mn8": {"Vzz_1e21_V_per_m2": -2.2, "asymmetry": 0.41, "Vzz_axis": "at 41° to its shortest bond (to Mn)", "isotope": "55Mn", "quadrupole_coupling_size_MHz": 17.6, "highest_NQR_line_MHz": 5.11}}}, "structure": {"cell": {"a": 5.073, "b": 5.11, "c": 8.864, "alpha": 73.61, "beta": 73.61, "gamma": 60.68}, "sites": [["Zr", "1a", 0, 0, 0], ["Zr", "1a", 0.1196, 0.128, 0.6207], ["Zr", "1a", 0.504, 0.5013, 0.4825], ["W", "1a", 0.6223, 0.62, 0.117], ["Mn", "1a", 0.0694, 0.5749, 0.8177], ["Mn", "1a", 0.0874, 0.5533, 0.2987], ["Mn", "1a", 0.0941, 0.0522, 0.2946], ["Mn", "1a", 0.3147, 0.3175, 0.0578], ["Mn", "1a", 0.5702, 0.0746, 0.8144], ["Mn", "1a", 0.5769, 0.5815, 0.814], ["Mn", "1a", 0.5932, 0.0462, 0.3013], ["Mn", "1a", 0.811, 0.8119, 0.5557]], "relaxed_in": "r²SCAN", "starting_structure": "a calculated one from the Alexandria database"}, "ground_state": {"method": "r²SCAN", "program": "dft", "energy_above_hull_meV_per_atom": 90, "magnetic_order": "ferrimagnetic", "kind_of_order_is_decided_in_this_method": false}, "notes_on_the_results": {"notes": ["By Löwdin's projections, Mn2's d orbitals hold 5.69 electrons, and dxy + dx²−y² − (dxz + dyz)/2 − dz² is +0.05, with z along the axis of Vzz; Mn4's d orbitals hold 5.69 electrons, and dxy + dx²−y² − (dxz + dyz)/2 − dz² is +0.06, with z along the axis of Vzz; Mn8's d orbitals hold 5.67 electrons, and dxy + dx²−y² − (dxz + dyz)/2 − dz² is −0.05, with z along the axis of Vzz. These counts move charge from anions to cations, so they compare only between sites with like neighbours, and to about 0.03 electron. A positive imbalance makes Vzz more positive, but uneven p orbitals, which aren't counted, often outweigh it.", "At Zr1, Zr2, Zr3 and W, a coarser mesh of k-points may change the gradient by up to a quarter, or by 0.04 × 10²¹ V/m² where it is small.", "Where the asymmetry is near 1, Vzz's sign and axis say little.", "The remaining notes are on the crystal's structure and ground state.", "The crystal's relaxation began in space group R3m with 12 atoms in the primitive cell, and didn't keep that symmetry.", "The magnetic order is undecided, since the lowest states are too close to rank with confidence.", "Against the structure on which the magnetic orders were first compared, the lowest one's relaxation strains the crystal by up to 2.1% and shifts atoms by up to 0.12 Å."]}, "run_times": {"this_property": ["r²SCAN single point with electric field gradients, 2 runs (12 atoms, spin-polarised): 5.0 min (500 k-points) and 10 min (1,092 k-points) on 16 vCPUs (Intel Xeon).", "r²SCAN single point (12 atoms, 500 k-points, spin-polarised): 5.6 min on 16 vCPUs (Intel Xeon).", "Together these used 5.6 vCPU-hours."]}}